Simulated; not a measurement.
{"formula": "Fr5AuPoO2", "space_group": "P4/mmm", "property": "spin–orbit splittings at the band edges", "method": {"name": "r²SCAN with spin–orbit coupling", "program": "dft", "known_error": "In our tests on 11 semiconductors with no atom heavier than tellurium, r²SCAN's split-off energies were typically 5% under the measured ones (in Carrier and Wei, arXiv:cond-mat/0403409), while its gaps are usually too narrow, and its spin splittings have had only one test against measurement (Sakano et al., arXiv:1205.3005)."}, "notes": ["The bands, and so the gap, were made self-consistent with spin–orbit coupling, with no atom moved.", "The crystal has an inversion, which with time reversal keeps every level twofold, so no band's spins are split.", "The remaining notes are on the crystal's structure and ground state.", "Nearly all the compounds of Fr and Po from which the hull is built are copies of like elements' compounds, so a missing competing phase is likelier than usual."], "caution": "The crystal's structure or ground state is in some doubt; see the notes after the results.", "values": {"r²SCAN_gap_without_the_coupling_eV": 0.89, "r²SCAN_gap_with_the_coupling_eV": 0.82, "valence_top_at": "Z", "conduction_bottom_at": "Γ", "valence_spin_splitting_meV": 0, "valence_spin_splitting_coefficient_α_eV_Å": 0, "conduction_spin_splitting_meV": 0, "conduction_spin_splitting_coefficient_α_eV_Å": 0}, "structure": {"cell": {"a": 6.083, "c": 9.88}, "sites": [["Fr", "1a", 0, 0, 0], ["Fr", "4i", 0, 0.5, 0.2759], ["Au", "1b", 0, 0, 0.5], ["Po", "1c", 0.5, 0.5, 0], ["O", "2g", 0, 0, 0.2971]], "relaxed_in": "r²SCAN+rVV10", "starting_structure": "a guess, made by putting other elements into another crystal's structure, with its cell estimated from like compounds, by learned potentials and a fit to DFT's volumes"}, "ground_state": {"method": "r²SCAN+rVV10", "program": "dft", "energy_above_hull_meV_per_atom": 0, "magnetic_order": "none"}, "notes_on_the_results": {"notes": ["Without the coupling, neither edge is a threefold level that lies clear of the other bands, so no split-off energy is given.", "The remaining notes are on the crystal's structure and ground state.", "In our tests on compounds of Rh, Ir, Pd, Pt or Au with oxygen or a halogen, so narrow a gap in r²SCAN+rVV10 was typically 45 to 65% narrower than HSE06's, which may itself be too wide."]}, "run_times": {"this_property": ["r²SCAN single point, 2 runs (9 atoms): 27 s (36 k-points) and 43 s (100 k-points) on 4 vCPUs (Intel Xeon).", "r²SCAN single point with band energies, 2 runs (9 atoms, 64 k-points): 46 s (bands at 14 k-points) and 68 s (bands at 56 k-points) on 4 vCPUs (Intel Xeon).", "r²SCAN+SOC single point with band energies (9 atoms, 75 k-points, with a search for the band edges over many further k-points): 7.3 min on 16 vCPUs (Intel Xeon).", "Together these used 2.1 vCPU-hours."]}}